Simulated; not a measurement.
{"formula": "La6GaTe5", "space_group": "C2/m", "property": "plasma frequency and Fermi velocity", "method": {"name": "r²SCAN+rVV10", "program": "The DFT code and BoltzTraP2 26.3.1", "known_error": "In our tests on 28 metals, its plasma frequencies missed the measured ones by 13% in the median and were mostly too high, most of all in the magnets Fe and FeSn, at 1.7 and 2.6 times the measured."}, "notes": ["BoltzTraP2 interpolated the bands from 1233 irreducible k-points. The sums over the Fermi surface are at 300 K, without spin–orbit coupling. The plasma frequency is Drude's, unscreened. All electrons are taken to have one mean free path λ, which isn't calculated. Correlations that make electrons heavier are left out."], "structure": {"cell": {"a": 7.905, "b": 13.679, "c": 7.894, "beta": 109.47}, "sites": [["La", "4i", 0.235, 0, 0.7575], ["La", "8j", 0.2374, 0.1584, 0.2384], ["Ga", "2a", 0, 0, 0], ["Te", "2d", 0, 0.5, 0.5], ["Te", "4g", 0, 0.3345, 0], ["Te", "4h", 0, 0.1732, 0.5]], "relaxed_in": "r²SCAN+rVV10", "starting_structure": "a calculated one from the Alexandria database"}, "values": {"plasma_frequency_eV": 3.32, "rms_fermi_velocity_1e5_m_per_s": 5.41, "resistivity_times_mean_free_path_1e-16_ohm_m2": 24.8, "lowest_plasma_frequency_eV": 3.27, "highest_plasma_frequency_eV": 3.36, "resistivity_times_mean_free_path_along_best_axis_1e-16_ohm_m2": 23.9, "resistivity_times_mean_free_path_along_worst_axis_1e-16_ohm_m2": 26.1}, "ground_state": {"method": "r²SCAN+rVV10", "program": "dft", "energy_above_hull_meV_per_atom": 0, "magnetic_order": "none"}, "notes_on_the_results": {"notes": ["The plasma frequency is 3.36 eV at 13° from the normal to the ab plane, 3.33 along b and 3.27 at 13° from a, with a root mean square of 3.32. On their own k-mesh, these sums have 0.48 states per eV and atom at the Fermi level.", "The resistivity times λ is 23.9 × 10⁻¹⁶ Ω m² along b, 24.5 at 19° from the normal to the ab plane and 26.1 at 19° from a, with a harmonic mean of 24.8."]}, "run_times": {"this_property": ["r²SCAN+rVV10 single point with band energies, 7 runs (12 atoms, 5×5×5 k-mesh): from 19 s (bands at 64 k-points) to 99 s (bands at 1,233 k-points) on 16 vCPUs (AMD EPYC), summing to 5.4 min.", "BoltzTraP2, band interpolation and Boltzmann transport, 4 runs (12 atoms): from 3 s (6 bands, 64 irreducible k-points) to 10 s (6 bands, 1,233 irreducible k-points) on 4 vCPUs (AMD EPYC), summing to 21 s.", "Together these used 88 vCPU-minutes."]}}